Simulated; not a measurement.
{"material": "amorphous HfO₂", "nominal_atomic_percent": {"Hf": 33.33, "O": 66.67}, "how_its_cells_were_made": "The learned potential PET-MAD-S 1.6 cooled 6 melts of about 99 atoms (starting temperature 4300 to 4500 K) at 95 to 99 K/ps, with its pressure corrected to DFT's, to 45% of their starting temperature, and then to 300 K in a few ps. VASP, in r²SCAN+rVV10 without spin, then relaxed each glass's atoms and volume at 0 K. Springs kept the hot anions from pairing. So fast a quench leaves more disorder than a real glass has, and the composition may really crystallise or unmix.", "cell": "Number 2 of 6. One cell's values scatter about the glass's.", "atoms_in_the_cell": {"Hf": 33, "O": 66}, "structure": {"method": "A learned potential's quench, last relaxed in r²SCAN+rVV10 by our DFT code.", "cubic_cell_side_angstrom": 10.826, "positions_angstrom": {"Hf": [[0.98, 9.97, 5.18], [10.01, 8.74, 2.5], [8.8, 7.03, 7.67], [2.48, 7.84, 8.11], [8.83, 0.04, 7.21], [0.16, 1.84, 10.0], [3.84, 9.44, 2.78], [0.94, 3.73, 4.06], [0.07, 5.5, 9.31], [3.53, 4.61, 6.08], [6.67, 10.18, 4.4], [5.54, 7.47, 9.67], [9.9, 3.4, 6.69], [8.97, 1.17, 3.72], [2.42, 1.89, 7.48], [6.92, 9.7, 0.7], [3.06, 4.44, 9.91], [9.55, 3.77, 1.35], [5.13, 10.66, 7.87], [5.02, 1.49, 0.52], [5.3, 7.64, 5.88], [2.26, 7.41, 0.7], [3.85, 6.17, 3.19], [2.75, 10.29, 10.15], [0.79, 6.73, 5.65], [7.98, 6.6, 4.46], [1.4, 0.7, 1.99], [3.47, 1.44, 4.68], [5.79, 4.43, 0.72], [8.44, 6.77, 0.34], [7.7, 1.95, 9.39], [10.2, 9.35, 9.83], [6.43, 3.32, 3.73]], "O": [[4.87, 5.78, 5.16], [7.68, 4.68, 4.51], [10.59, 4.57, 2.81], [5.87, 2.68, 1.92], [4.82, 0.07, 4.0], [0.38, 8.2, 4.08], [8.41, 2.67, 2.59], [1.88, 1.07, 9.2], [8.77, 7.18, 2.62], [3.41, 3.72, 8.05], [3.58, 8.24, 10.12], [4.01, 7.66, 1.85], [2.09, 2.22, 3.28], [8.53, 2.17, 7.38], [2.29, 3.06, 5.74], [6.22, 3.04, 10.04], [2.35, 10.55, 3.64], [0.28, 6.9, 7.65], [10.67, 10.65, 6.58], [9.52, 7.0, 5.65], [2.55, 5.68, 1.64], [9.26, 2.93, 10.22], [5.81, 9.61, 6.23], [9.79, 7.28, 9.64], [6.59, 8.13, 4.18], [6.57, 7.63, 0.7], [4.67, 3.14, 4.71], [7.06, 1.51, 4.42], [3.07, 0.94, 0.94], [7.4, 6.65, 9.27], [0.43, 2.6, 7.8], [2.37, 9.47, 1.32], [0.51, 10.8, 0.19], [8.45, 10.5, 5.27], [4.32, 1.34, 6.79], [4.44, 0.66, 9.62], [6.99, 0.49, 8.14], [3.95, 3.3, 0.35], [1.78, 8.51, 6.26], [7.73, 4.93, 0.97], [10.07, 5.44, 0.28], [2.15, 0.59, 5.95], [8.88, 9.0, 0.54], [3.32, 9.75, 8.12], [7.08, 0.77, 0.09], [2.31, 5.35, 4.39], [7.14, 6.93, 6.43], [3.89, 8.04, 4.32], [0.17, 2.24, 1.25], [9.42, 4.97, 7.97], [9.58, 0.47, 9.22], [1.25, 8.95, 9.38], [10.6, 10.7, 3.22], [4.71, 5.65, 10.31], [2.51, 6.1, 6.86], [1.14, 3.81, 9.95], [1.98, 6.29, 9.69], [6.1, 9.37, 9.62], [4.61, 7.41, 7.78], [10.22, 2.39, 4.82], [5.42, 5.1, 2.62], [7.94, 10.22, 2.69], [0.32, 7.97, 1.12], [0.15, 4.78, 5.64], [5.2, 10.33, 1.5], [8.96, 9.03, 8.08]]}}, "density": {"method": "The volume that VASP's r²SCAN+rVV10 gave after the learned potential's quench.", "known_error": "It was 4% from the measured density (root mean square) in 45 oxide glasses and dense films.", "g_per_cm3": 9.09}, "thermal_conductivity": {"method": "Calculated by the harmonic theory of Allen and Feldman, in r²SCAN+rVV10 without spin, by our plane-wave PAW DFT code. That relaxed the cell's atoms again at its volume, to 0.003 eV/Å, and found its force constants by perturbation theory, at 500 eV and Γ. They were interpolated to 4×4×4 wavevectors, with the long-ranged forces of the Born charges. A mode's diffusivity sums its couplings to the others by the heat flux, and we gave that sum's delta function a Gaussian's standard deviation of 1.1 meV, which is four spacings of the lower half of the modes. The modes have Bose–Einstein statistics, and the structure is frozen at every temperature. Anharmonicity, the long free paths of sound waves, any electrons' heat and a film's interfaces are left out.", "known_error": "It usually reads low, and it failed its check on films. For about 55 bulk oxide glasses at room temperature, it gave a median 0.8 of the measured value, and 0.65 to 1.1 for eight in ten. About a quarter of those were measured as diffusivities, which we multiplied by our own heat capacities. For 19 oxide and nitride films the median was 0.8 too, but that range was 0.5 to 1.6, and it predicted the changes between one laboratory's films no better than assuming none. In–Zn and In–Ga–Zn oxides read 0.45 to 0.75, and no oxide of Hf or Zr could be checked. Other temperatures are nearly unchecked, and the cold values can be much lower still, as Si₃N₄'s was at 100 K.", "at_300_k_w_per_m_k": 0.814, "along_x_y_and_z_at_300_k_w_per_m_k": [0.822, 0.812, 0.808], "by_temperature_w_per_m_k": {"100 K": 0.404, "150 K": 0.555, "200 K": 0.669, "250 K": 0.753, "300 K": 0.814, "400 K": 0.89, "500 K": 0.933, "600 K": 0.959}}, "dielectric_response": {"method": "Perturbation theory in r²SCAN+rVV10 by our DFT code, on a shifted 2×2×2 mesh, with the ions' part from the harmonic modes at Γ. One soft mode can dominate that part in a cell.", "known_error": "These weren't themselves checked against measurements. In 356 oxide cells both constants were a median 2% above those of a method in VASP, whose static constant erred by about 25% against measured oxides. That one was 1.6 to 1.8 times too high for five of nine films with much La or Zr, and only 0.4 to 0.6 of the four highest measured constants, those of Nb₂O₅, SrTa₂O₆, LaLuO₃ and a bismuth borate.", "electronic_dielectric_constant": 4.23, "static_dielectric_constant": 18.5, "mean_born_charges_e": {"Hf": 5.0, "O": -2.5}}, "run_times": ["r²SCAN+rVV10 relaxation, perturbation theory with a field and Allen–Feldman sums in our DFT code (99 atoms): 889 s on 16 vCPUs (AMD EPYC)."]}